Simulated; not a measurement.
{"formula": "CaHfO3", "space_group": "P4/mbm", "property": "refractive index and optical absorption", "method": {"name": "r²SCAN by independent particles, moved to HSE06's gap, without excitons, local fields, phonons or spin–orbit coupling", "program": "dft", "known_error": "In our tests on 54 crystals with direct gaps over 1.2 eV, it missed the refractive index measured below the gap by 3% on average, while Abbe numbers were about a quarter too high, and absorption near the edge was often only half the measured."}, "notes": ["The remaining notes are on the crystal's structure and ground state.", "The gap in r²SCAN is typically 20 to 30% too narrow, by our tests.", "With spin–orbit coupling a gap in r²SCAN is usually too narrow, so it needn't be nearer the real one than the gap without."], "caution": "Some of these results are doubtful; see the notes after them.", "structure": {"cell": {"a": 5.623, "c": 4.099}, "sites": [["Ca", "2c", 0, 0.5, 0.5], ["Hf", "2a", 0, 0, 0], ["O", "2b", 0, 0, 0.5], ["O", "4g", 0.1765, 0.6765, 0]], "relaxed_in": "r²SCAN", "starting_structure": "a calculated one from the Alexandria database"}, "values": {"refractive_index_at_long_wavelengths": 1.96, "electronic_permittivity": 3.83, "refractive_index_at_589_nm": 1.99, "refractive_index_at_589_nm_by_polarisation": {"across c": 1.98, "along c": 2.0}, "birefringence_at_long_wavelengths": 0.021, "birefringence_at_589_nm": 0.021, "abbe_number": 42, "onset_of_direct_absorption_at_1_per_μm_eV": 5.8, "onset_above_band_gap_eV": 0.52, "onset_of_direct_absorption_at_10_per_μm_eV": 6.24, "direct_absorption_at_589_nm_per_μm": 0, "efficiency_of_an_ideal_solar_cell_0.5_μm_thick_by_direct_absorption_percent": 0.0}, "ground_state": {"method": "r²SCAN", "program": "dft", "energy_above_hull_meV_per_atom": 71, "magnetic_order": "none"}, "notes_on_the_results": {"notes": ["Every transition is moved up by 1.09 eV, which makes the least direct gap 5.27 eV, as in HSE06. That is also its band gap.", "The transition across r²SCAN's least direct gap, at Γ, is forbidden or nearly so: its Kane energy 2|p|²/m is under 0.01 eV. The first transition at that point whose mean Kane energy is 1 eV or more lies 0.79 eV higher.", "Direct absorption that is under 1 per μm, but can still matter in a thick piece, begins at the least direct gap of 5.27 eV.", "Some polarisation reaches 1 per μm at 5.76 eV, and at 5.86 eV all of them do, a spread of 0.10 eV. By axis, it is first reached at 5.76 eV across c and 5.86 eV along c.", "Up to 12 eV, the mean ε₂, smoothed by 0.1 eV, has a peak of 6.9 at 8.4 eV.", "Spin–orbit coupling, which is left out, narrows the least direct gap by 0.11 eV, and may move the onsets by as much.", "The onsets share the error of HSE06's gap. In our tests on crystals other than halides to which it gave 4 to 6 eV, HSE06 missed 14 measured band gaps by 0.4 eV on average, nearly always too narrow, and 28 edges of absorption by as much, either way.", "The remaining notes are on the crystal's structure and ground state.", "The crystal lies 71 meV per atom above another structure of this formula, one from the Materials Project in space group Pnma."]}, "run_times": {"this_property": ["HSE06 single point with band energies (10 atoms, 54 k-points, bands at 4 k-points): 17 s on 16 vCPUs (AMD EPYC).", "r²SCAN single point with independent-particle optics (10 atoms, 175 k-points, 104 bands, k·p interpolation between the k-points): 40 s on 4 vCPUs (AMD EPYC).", "r²SCAN single point with independent-particle optics (10 atoms, 175 k-points, 1 k-point for the optics, 38 empty bands): 11 s on 4 vCPUs (AMD EPYC).", "Together these used 7.9 vCPU-minutes."]}}